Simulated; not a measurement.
{"defect": "a vacancy of N", "passivant": "F", "place": "1.8 Å into the h-BN from interface 1, monolayer MoS₂ under h-BN", "stack": "h-BN on monolayer MoS₂", "series": ["the passivants of one N vacancy (at N179, a vacancy of N) in a stack of h-BN on monolayer MoS₂, by the passivant"], "model": "The clean cell has 330 atoms and is 11.4 × 19.8 Å in the plane. It repeats 6 Å of monolayer MoS₂ and 10 Å of h-BN, with no vacuum. The periodic stack alternates unstrained monolayer MoS₂ with three layers of h-BN, which are turned to fit its cell and compressed by about 0.3%. No bond crosses the van der Waals gaps. Its atoms and its period were relaxed in r²SCAN+rVV10, from one relative shift of the layers.", "method": "Plane-wave PAW DFT in our DFT code, with waves that fade out about a cutoff of 510 eV and end at 561, the one k-point (¼, ¼, ¼) and 0.01 eV of Gaussian smearing. The meta-GGA r²SCAN and the screened hybrid HSE06 each relaxed all the atoms, at a fixed lattice. In this stack r²SCAN has rVV10 and HSE06 has D3(BJ), and the others have no dispersion. In the model that corrects for periodic images, the sheet has its bulk crystal's permittivities over one layer's spacing, and a further 0.6 Å of vacuum, with smoothed edges, parts it from the insulator on each side. That width was fitted to the far atoms' potentials in 58 charged states of such stacks with glasses, and in five with h-BN. The learned potential PET-MAD, which knows no charge, relaxed 66 starts of the bare defect and 88 with the passivant, and proposed their forms. Rough neutral single points, and then the relaxed states' orbitals, suggested which charges could be stable with the Fermi level between about -0.4 and 3.7 eV on HSE06's scale below. No charge past ±4 was tried, nor past ±2 in a cell that differs from the clean one only by an O atom or an added H. r²SCAN relaxed the likeliest forms, and any that were built by rule, with the charge +1 or 0 when bare and +2, +1 or 0 with the passivant. In each charge that the bare defect or the passivated one held, it also relaxed any new form among the lowest two that another learned potential found from those forms and 32 or more distortions. For the bare and the passivated defect that search had two rounds, whose starts and forms are counted together, repeats included. The second had more and other distortions, and handed up to twice as many forms to r²SCAN. HSE06 relaxed the lowest of them, and further starts. Each charge's lowest state was then solved again with a free spin and a search for lower electronic states. A charge counts only if it stays at the defect, and its periodic images are removed by this study's own solution of Komsa and Pasquarello's model for layered dielectrics. The single points are only of the charges that HSE06 holds. So small a cell can't show a shallow level. A layer's band edges are calculated apart, in the same functional on a k-mesh, and lined up by the potential at its inner atoms. They are the bulk material's, and lack a thin layer's confinement, though a monolayer's are those of the lone sheet. A crystal's have r²SCAN's shift from spin–orbit coupling, which nothing else has, and a glass's lie in the tails of its bands. No energy has vibrations or temperature.", "known_errors": "Against 10 measured activation energies of H₂'s reaction with dangling bonds and of the H's loss, with zero-point terms, HSE06 was 0.35 eV off on average (16% of their size). That missed our marks, but beat predicting no change between like cases. The others' mean misses were: HISS 0.36 eV (17%), r²SCAN 0.39 eV (18%). At the Si and Ge of a channel, its barriers counted from H₂ in the gas were on average 0.33 eV too low (21%), and its energies to free an H atom 0.48 eV too high (18%). Some of the measured barriers count from H₂ dissolved in the oxide, which could move that first error by 0.1 eV (6%) either way. Those are all in Si, SiGe, SiC or SiO₂, and no other material's, passivant's or step's energy was checked. r²SCAN's anharmonic X–H stretches were on average 2.6% from 12 measured ones, some of them on free surfaces. That failed our check, as it did no better between like cases than predicting no change. Against 10 measured levels of dangling bonds at Si and SiC under SiO₂, HSE06 was 0.58 eV off on average (28% of the gap). That failed our check, as it did no better between like cases than predicting no change. On Si its +1/0 levels were on average 0.31 eV too low (28%), and its 0/−1 levels 0.13 eV too high (12%). On SiC those of a C adatom over a second-layer C, which may not be the measured centre, were 2.01 eV too high (62%). Against 46 measured levels of main-group defects in bulk crystals, placed in the middle of such stacks' channels, HSE06 gave a value for 43, and was 0.13 eV off on average (7% of the gap). That missed our marks, but beat predicting no change between like cases. Against 24 measured levels of transition metals placed likewise, HSE06 was 0.18 eV off on average (13% of the gap). That passed our check. Against 9 measured levels in insulators, which are less surely assigned, HSE06 gave a value for 7, and was 0.54 eV off on average (8% of the insulator's calculated gap), mostly too low. That missed our marks, but beat predicting no change between like cases. Against 36 measured valence offsets at insulators, HSE06 was 0.73 eV off on average (36% of their size), mostly too low. That missed our marks, but beat predicting no change between like cases. HSE06's isotropic hyperfine couplings were a median of 22% from 9 measured ones. That missed our marks, but beat predicting no change between like cases. A 4×4 k-mesh moved r²SCAN's formation energies of seven defects by up to 0.03 eV (about 1%) in a stack on Si that is 12 Å wide, and a Si vacancy's by 0.18 eV (about 5%) in one of 11 Å. The search for forms had one round unless the method says two, and it can miss a lower one, above all in a glass. After one round, a harder search put some charge over 0.1 eV lower in r²SCAN in 18 of 70 random defects, by 0.55 eV on average (19% of those formation energies) and up to 1.3. After two, a third round did so in 8 of 50 others, by 0.47 eV on average (23% of those formation energies) and up to 1.0. A state with fewer than two unpaired electrons had our DFT code's light search for lower electronic states, and its standard one lowered none of 180 such states. In 139 defects, VASP's r²SCAN levels on the same structures differed by 0.02 eV on average (0.8% of the first layer's HSE06 gap). In 73 cases drawn at random, a wider search from another seed found a passivated form over 0.1 eV lower in r²SCAN for 21, by up to 3.44 eV (74% of its binding energy). In 69 cases, VASP's r²SCAN binding energy on the same structures differed by 0.03 eV on average (0.5%).", "notes": ["The lone interstitial: In HSE06's charge 0 it brings the new bond B205–F331. In HSE06's charge −1 it brings the new bond B205–F331.", "Bare: In HSE06's charge +1 the whole sheet has slid along the film, as only so small a cell allows. That is in its energy.", "Bare: None of the other charges that were tried gave HSE06 a deep level in that range. This cell can't show a shallow level.", "Bare: The defect may have further levels in its own layer's wider gap, since a charge whose orbital lies in the bands of monolayer MoS₂ can't be kept on it here.", "With the passivant: In HSE06 these atoms have left their sites in the clean stack, by up to 1.7 Å: in charge 0, F331. The energies and levels of such a charge include that rearrangement.", "With the passivant: In HSE06's charge +2, +1 and 0 the whole sheet has slid along the film, as only so small a cell allows. That is in its energy.", "With the passivant: The defect may have further levels in its own layer's wider gap, since a charge whose orbital lies in the bands of monolayer MoS₂ can't be kept on it here.", "With the passivant: In charge 0 it lies 0.3 Å into the h-BN from interface 1, monolayer MoS₂ under h-BN.", "Bare: In HSE06's charge +1 the atoms that have moved or rebonded reach nearly or right across the cell, so that form may need its own periodic images. "], "conventions": "Edges, levels and orbitals count from each functional's own valence edge of monolayer MoS₂, where that layer comes nearest to the bare defect, though a lone interstitial inside that layer counts from the edge at its own place. A built-in field makes that edge vary with depth, which moves any energy that changes the charge. A binding energy is what it takes to remove the passivant, and a reaction energy is negative where passivation gives energy off. An energy at an edge or at mid-gap has the Fermi level there in monolayer MoS₂, and each defect in its lowest held charge. Atoms keep their numbers in the clean stack, added ones follow those, and z runs across the layers. Each near atom is at its periodic image nearest the defect, so a bond may cross the cell's edge. An IAO charge is an atom's charge in our DFT code's intrinsic atomic orbitals.", "band_edges_eV": {"HSE06": {"monolayer MoS₂": {"valence": 0.0, "conduction": 2.12}, "h-BN": {"valence": -0.41, "conduction": 5.12}}, "HISS": {"monolayer MoS₂": {"valence": 0.0, "conduction": 2.14}, "h-BN": {"valence": -0.66, "conduction": 5.58}}, "TASK": {"monolayer MoS₂": {"valence": 0.0, "conduction": 1.76}, "h-BN": {"valence": -0.23, "conduction": 5.65}}, "r²SCAN": {"monolayer MoS₂": {"valence": 0.0, "conduction": 1.73}, "h-BN": {"valence": -0.11, "conduction": 4.62}}, "G₀W₀ from HSE06, in the bulk crystal, on HSE06's scale, with no like correction to the defect's levels": {"known_error": "G₀W₀'s edges aren't shown to be better than the hybrids'.", "h-BN": {"valence": -1.41, "conduction": 5.32}}}, "binding_energy_eV": {"against a free F atom": {"with both in charge +1": {"HSE06": 3.88, "HISS": 4.0, "r²SCAN": 4.08}, "at the valence edge": {"HSE06": 5.63, "HISS": 6.0, "r²SCAN": 5.53}, "at mid-gap": {"HSE06": 4.57, "HISS": 4.93, "r²SCAN": 4.67}, "at the conduction edge": {"HSE06": 5.27, "HISS": 5.18, "r²SCAN": 5.29}}, "against interstitial F, as found at one place 3.2 Å into the h-BN": {"at the valence edge, where HSE06 gives that the charge 0": {"HSE06": 5.2, "r²SCAN": 4.59}, "at mid-gap, where HSE06 gives that the charge −1": {"HSE06": 3.37, "r²SCAN": 3.17}, "at the conduction edge, where HSE06 gives that the charge −1": {"HSE06": 3.01, "r²SCAN": 2.92}}}, "reaction_energy_at_mid-gap_eV": {"exchanging atoms with F₂ molecules": {"HSE06": -3.79, "HISS": -4.28, "r²SCAN": -3.8}, "from HF, giving off 1/2 H₂": {"HSE06": -0.89, "HISS": -1.24, "r²SCAN": -0.99}}, "effect on the gap of monolayer MoS₂": {"bare, it has the charge +1 across the gap, as a fixed charge or an ionised donor; with the passivant, it has a deep level in the gap": ["HSE06", "HISS", "TASK", "r²SCAN"]}, "lowest_held_charges_as_the_Fermi_level_rises_through_that_gap": {"bare": {"HSE06": ["+1"], "HISS": ["+1"], "TASK": ["+1"], "r²SCAN": ["+1"]}, "passivated": {"HSE06": ["+2", "0"], "HISS": ["+2", "0"], "TASK": ["+2", "0"], "r²SCAN": ["+2", "0"]}}, "charge_transition_levels_eV": {"bare": "No deep level was found.", "passivated": {"+2/+1, which are never the lowest together in HSE06": {"HSE06": 1.75, "HISS": 2.0, "TASK": 1.77, "r²SCAN": 1.45}, "+2/0": {"HSE06": 1.24, "HISS": 1.48, "TASK": 1.18, "r²SCAN": 0.99}, "+1/0, which are never the lowest together in HSE06": {"HSE06": 0.73, "HISS": 0.97, "TASK": 0.59, "r²SCAN": 0.52}}}, "agreement_of_the_functionals": {"spread_of_the_binding_energy_at_mid-gap": "0.36 eV, or 8% of HSE06's binding energy", "all_give_the_reaction_with_the_elements_one_sign": true}, "bare_at_mid-gap_in_HSE06": [{"charge": "+1", "net_spin_moment_mu_B": 0, "atoms": [{"atom": "B184", "bonds_angstrom": {"N238": 1.412, "N233": 1.413}, "bond_angles_degrees": [121.0], "iao_charge": 0.38, "iao_charge_in_the_clean_stack": 0.45}, {"atom": "B322", "bonds_angstrom": {"N319": 1.41, "N323": 1.412}, "bond_angles_degrees": [120.9], "iao_charge": 0.39, "iao_charge_in_the_clean_stack": 0.45}, {"atom": "B178", "bonds_angstrom": {"N173": 1.411, "N227": 1.414}, "bond_angles_degrees": [120.9], "iao_charge": 0.38, "iao_charge_in_the_clean_stack": 0.45}], "distances_across_the_defect_angstrom": {"B184–B178": 2.46, "B184–B322": 2.47, "B322–B178": 2.47}, "largest_move_of_a_host_atom_angstrom": {"within 5 Å": 1.32, "beyond": 1.31}, "included_correction_for_periodic_images_eV": 0.2}], "passivated_in_HSE06": [{"charge": "+2", "net_spin_moment_mu_B": 0, "atoms": [{"atom": "F331", "bonds_angstrom": {"B322": 1.504, "B184": 1.507}, "bond_angles_degrees": [127.3], "iao_charge": -0.16}], "new_bonds_angstrom": {"B178–N183": 1.62, "B184–F331": 1.51, "B322–F331": 1.5}, "largest_move_of_a_host_atom_angstrom": {"within 5 Å": 1.12, "beyond": 0.83}, "included_correction_for_periodic_images_eV": 0.77, "near_atoms_angstrom": {"B322": [-0.84, 0.07, 1.45], "F331": [0.54, 0.66, 1.49], "S77": [0.42, 0.85, -1.85], "N319": [-0.94, -1.31, 1.53], "N323": [-1.82, 1.05, 1.37], "B184": [0.92, 2.12, 1.46], "B133": [0.16, -2.28, 1.65], "S69": [-1.78, -1.44, -1.86], "N173": [1.52, -1.84, 1.89], "S21": [1.3, -2.21, -1.85], "B328": [-1.56, 2.48, 1.35], "N238": [-0.19, 2.94, 1.38], "B304": [-2.33, -1.8, 1.42], "B178": [2.08, -0.67, 2.5], "B310": [-3.2, 0.56, 1.36], "N233": [2.27, 2.41, 1.54], "N227": [3.16, 0.05, 1.89]}}, {"charge": "+1", "net_spin_moment_mu_B": 1, "atoms": [{"atom": "F331", "bonds_angstrom": {"B322": 1.51, "B178": 1.511}, "bond_angles_degrees": [125.0], "iao_charge": -0.16}, {"atom": "B184", "bonds_angstrom": {"N238": 1.426, "N233": 1.428}, "bond_angles_degrees": [123.8], "iao_charge": 0.23, "iao_charge_in_the_clean_stack": 0.45}], "new_bonds_angstrom": {"B178–F331": 1.51, "B322–F331": 1.51}, "largest_move_of_a_host_atom_angstrom": {"within 5 Å": 1.08, "beyond": 1.08}, "hirshfeld_spins": {"B184": 0.5}, "hyperfine_couplings_MHz": [{"atom": "F331", "isotope": "F-19", "isotropic": 550.9, "principal_values": [491.3, 494.0, 667.5]}, {"atom": "B184", "isotope": "B-11", "isotropic": 397.6, "principal_values": [363.9, 365.4, 463.6]}, {"atom": "S2", "isotope": "S-33", "isotropic": 56.6, "principal_values": [49.7, 58.5, 61.5]}, {"atom": "N233", "isotope": "N-14", "isotropic": 11.6, "principal_values": [9.1, 10.1, 15.6]}], "localised_orbitals": [{"eV": 0.65, "spin": "up", "filling": 1.0, "share_on_the_near_atoms": 0.66, "largest_shares": {"B184": 0.47}}], "included_correction_for_periodic_images_eV": 0.21}, {"charge": "0", "net_spin_moment_mu_B": 0, "atoms": [{"atom": "F331", "bonds_angstrom": {"B322": 1.348}, "iao_charge": -0.34}], "new_bonds_angstrom": {"B322–F331": 1.35}, "largest_move_of_a_host_atom_angstrom": {"within 5 Å": 1.11, "beyond": 1.1}, "included_correction_for_periodic_images_eV": 0.0}], "higher_forms_with_the_passivant": {"charge +2": {"HSE06": [{"eV_higher": 0.16, "net_spin_moment_mu_B": 0, "new_bonds_angstrom": {"B178–F331": 1.65, "B184–F331": 1.68, "B322–F331": 1.64}}], "r²SCAN": [{"eV_higher": 0.14, "net_spin_moment_mu_B": 0, "new_bonds_angstrom": {"B178–F331": 1.65, "B184–F331": 1.67, "B322–F331": 1.64}}]}, "charge +1": {"HSE06": [{"eV_higher": 0.19, "net_spin_moment_mu_B": 1, "new_bonds_angstrom": {"B184–F331": 1.38}}], "r²SCAN": [{"eV_higher": 0.13, "net_spin_moment_mu_B": 1, "new_bonds_angstrom": {"B184–F331": 1.39}}]}, "charge 0": {"HSE06": [{"eV_higher": 0.05, "net_spin_moment_mu_B": 0, "new_bonds_angstrom": {"B184–F331": 1.35}}], "r²SCAN": [{"eV_higher": 0.06, "net_spin_moment_mu_B": 0, "new_bonds_angstrom": {"B184–F331": 1.36}}, {"eV_higher": 0.1, "net_spin_moment_mu_B": 0, "new_bonds_angstrom": {"B184–F331": 1.35}}, {"eV_higher": 0.27, "net_spin_moment_mu_B": 0, "new_bonds_angstrom": {"B178–F331": 1.35, "B184–B322": 2.08}}, {"eV_higher": 0.37, "net_spin_moment_mu_B": 0, "new_bonds_angstrom": {"B184–F331": 1.36}}]}}, "run_times": ["r²SCAN relaxation in our DFT code (330 atoms): 127 s on 16 vCPUs (AMD EPYC).", "search of the defect's forms with the learned potential PET-MAD, 6 runs (329 to 331 atoms): 420 to 743 s each on 16 vCPUs (AMD EPYC, Intel Xeon).", "r²SCAN single point with a search for lower states in our DFT code (330 atoms): 428 s on 16 vCPUs (AMD EPYC).", "r²SCAN rough single points on the proposed forms in our DFT code, 18 runs (329 to 331 atoms): 98 to 426 s each on 16 vCPUs (AMD EPYC, AMD EPYC 9755, Intel Xeon, Intel Xeon 6975P-C, Intel Xeon Platinum 8488C).", "r²SCAN relaxation in our DFT code, 63 runs (329 to 331 atoms): 14 to 52 s each on one H100.", "relaxations with a learned potential, and not DFT, 12 runs (329 to 331 atoms): 9 to 23 s each on one shared H100.", "r²SCAN single point with a search for lower states in our DFT code, 7 runs (329 to 331 atoms): 16 to 34 s each on one H100.", "HSE06 relaxation in our DFT code (330 atoms): 251 s on 32 vCPUs (AMD EPYC).", "HSE06 single point with a search for lower states in our DFT code (330 atoms): 51 s on one H200.", "HSE06 relaxation in our DFT code, 12 runs (329 to 331 atoms): 20 to 73 s each on one H100.", "HSE06 single point with a search for lower states in our DFT code, 6 runs (329 to 331 atoms): 53 to 69 s each on one H100.", "HISS single point with a search for lower states in our DFT code, 5 runs (329 to 330 atoms): 79 to 100 s each on one H100.", "TASK single point with a search for lower states in our DFT code, 4 runs (329 to 330 atoms): 16 to 31 s each on one H100.", "TASK single point with a search for lower states in our DFT code (330 atoms): 437 s on 16 vCPUs (AMD EPYC)."]}